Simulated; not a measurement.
{"formula": "ScGa7N8", "space_group": "Cm", "property": "core-level binding energy in X-ray photoemission", "of": {"line": "Ga 2p3/2"}, "method": {"name": "HSE06 without the valence electrons' spin–orbit coupling, with a core electron taken out of one atom in a supercell of 64 atoms, and the valence electrons relaxed (ΔSCF)", "program": "dft", "known_error": "In our tests without moments, this calculation in HSE06 put 15 measured lines of elements past Ti too low by 0.4 to 2.8 eV, so only differences between one element's crystals should be set against measurements."}, "notes": ["The hole leaves the supercell charged. The DFT code adds 0.41 eV for its periodic images, with the electrons' permittivity of 5.6 to 5.7 that it gives in r²SCAN.", "Counted from the valence band's top, an energy tells as much of that top as of the atom's charge, and a spectrum that is counted from the Fermi level would lie higher.", "The sites of Ga are numbered as the structure lists them, and a value without a site is the mean over its atoms.", "The energies are the calculation's own, with no measured line to set their scale. In the supercell, the DFT code's search for a lower state of the electrons was off. Satellites, vibrations and surfaces are left out.", "The remaining notes are on the crystal's structure and ground state.", "The gap in r²SCAN is typically 20 to 30% too narrow, by our tests."], "values": {"binding_energy_from_the_valence_band_top_eV": 1112.13, "binding_energy_from_the_valence_band_top_by_site_eV": {"Ga1": 1112.17, "Ga2": 1112.15, "Ga3": 1112.14, "Ga4": 1112.09, "Ga5": 1112.13}, "counted_from": "the valence band's top"}, "structure": {"cell": {"a": 10.434, "b": 6.445, "c": 7.64, "beta": 133}, "sites": [["Sc", "2a", 0, 0, 0], ["Ga", "2a", 0.0884, 0, 0.6671], ["Ga", "2a", 0.504, 0, 0.0043], ["Ga", "2a", 0.5812, 0, 0.6645], ["Ga", "4b", 0.2518, 0.2526, 0.5012], ["Ga", "4b", 0.338, 0.248, 0.1709], ["N", "2a", 0.1984, 0, 0.9997], ["N", "2a", 0.2771, 0, 0.6679], ["N", "2a", 0.6937, 0, 0.0023], ["N", "2a", 0.7623, 0, 0.6538], ["N", "4b", 0.027, 0.2599, 0.1763], ["N", "4b", 0.4406, 0.2518, 0.5021]], "relaxed_in": "r²SCAN", "starting_structure": "an ordered model of a disordered alloy, made by putting other elements into a structure from the Materials Project or the Crystallography Open Database and relaxing it with the learned potential PET-OMat"}, "ground_state": {"method": "r²SCAN", "program": "dft", "energy_above_hull_meV_per_atom": 71, "magnetic_order": "none"}, "notes_on_the_results": {"notes": ["The same calculation in plain r²SCAN gives a mean of 1118.10 eV. Part of that difference is the core's own, and alike in all of the element's crystals."]}, "run_times": {"this_property": ["HSE06 single point (16 atoms, 32 k-points): 23 s on 16 vCPUs (AMD EPYC).", "r²SCAN DFPT permittivity and Born charges with their ground state (16 atoms, 100 k-points, further k-points of its own for the field's response): 40 s on 16 vCPUs (AMD EPYC).", "pydefect, image-charge correction: 2 s on 4 vCPUs (Intel Xeon).", "HSE06 ΔSCF core-level binding energy from a ground state and a spin-polarised core-hole run, 5 runs (64 atoms, 8 k-points): 23 to 57 min each on 16 vCPUs, summing to 3.1 h.", "r²SCAN single point (16 atoms, 32 k-points): 8 s on 4 vCPUs (AMD EPYC).", "r²SCAN ΔSCF core-level binding energy from a ground state and a spin-polarised core-hole run, 5 runs (64 atoms, 8 k-points): 69 s to 2.4 min each on 16 vCPUs, summing to 7.6 min.", "Together these used 52 vCPU-hours."]}}